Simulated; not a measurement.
{"material": "amorphous Si oxynitride with 25% N", "nominal_atomic_percent": {"N": 16.0, "O": 48.0, "Si": 36.0}, "how_its_cells_were_made": "The learned potential PET-MAD-S 1.6 cooled 6 melts of about 100 atoms (starting temperature 4000 to 4400 K) at 89 to 96 K/ps, with its pressure corrected to DFT's, to 45% of their starting temperature, and then to 300 K in a few ps. VASP, in r²SCAN+rVV10 without spin, then relaxed each glass's atoms and volume at 0 K. Springs kept the hot anions from pairing. So fast a quench leaves more disorder than a real glass has, and the composition may really crystallise or unmix.", "cell": "Number 6 of 6. One cell's values scatter about the glass's.", "atoms_in_the_cell": {"N": 16, "O": 48, "Si": 36}, "structure": {"method": "A learned potential's quench, last relaxed in r²SCAN+rVV10 by our DFT code.", "cubic_cell_side_angstrom": 11.075, "positions_angstrom": {"N": [[6.2, 9.97, 3.33], [11.06, 3.48, 6.37], [10.09, 7.58, 1.44], [1.76, 6.79, 1.24], [1.95, 4.0, 2.33], [7.15, 5.74, 5.32], [6.61, 2.01, 10.43], [8.06, 9.37, 1.41], [3.45, 5.57, 3.28], [8.55, 0.59, 3.03], [3.07, 8.52, 3.15], [2.29, 2.7, 4.77], [5.68, 0.35, 1.45], [3.68, 0.22, 3.79], [1.47, 10.59, 4.47], [6.18, 1.29, 4.17]], "O": [[0.27, 7.94, 4.53], [3.07, 9.16, 0.25], [2.55, 10.12, 8.04], [9.09, 9.99, 7.63], [1.49, 2.76, 0.07], [10.73, 1.65, 4.36], [4.78, 10.98, 10.1], [8.09, 7.46, 3.32], [1.63, 5.92, 5.26], [8.77, 1.23, 8.95], [10.6, 10.93, 2.04], [8.69, 4.5, 7.22], [2.37, 4.33, 7.1], [8.61, 5.5, 10.09], [2.43, 1.14, 9.49], [10.6, 2.51, 1.98], [0.83, 9.05, 6.62], [4.28, 7.16, 1.63], [2.62, 7.25, 7.33], [3.71, 3.49, 9.49], [5.7, 7.36, 7.09], [3.55, 5.0, 0.36], [1.9, 1.57, 7.03], [8.81, 0.58, 0.29], [10.68, 4.44, 8.94], [5.65, 8.97, 0.49], [8.68, 3.25, 5.0], [7.43, 6.72, 0.97], [4.58, 3.37, 3.88], [6.02, 4.89, 10.67], [10.83, 6.19, 6.93], [3.99, 1.96, 0.41], [8.51, 7.99, 5.89], [9.2, 3.05, 10.71], [4.41, 5.92, 8.96], [5.29, 7.36, 4.39], [9.8, 5.95, 4.66], [0.15, 0.24, 8.43], [7.55, 10.51, 5.58], [4.54, 8.54, 9.18], [6.34, 3.38, 6.04], [1.75, 1.4, 2.43], [9.95, 10.03, 5.12], [3.38, 9.13, 5.72], [10.87, 5.09, 0.35], [4.25, 5.59, 5.96], [6.72, 7.11, 9.49], [9.54, 1.25, 6.58]], "Si": [[7.18, 6.03, 10.61], [0.36, 9.47, 5.11], [6.42, 9.85, 1.6], [3.0, 9.79, 4.26], [9.67, 0.41, 7.97], [1.12, 2.69, 1.64], [10.33, 4.68, 7.39], [8.21, 1.76, 10.4], [5.19, 0.31, 3.08], [2.16, 1.07, 3.96], [9.98, 2.41, 5.58], [5.69, 2.69, 4.76], [8.4, 6.83, 4.74], [8.48, 7.72, 1.74], [1.67, 3.03, 6.36], [0.11, 6.54, 1.01], [2.75, 5.4, 1.68], [7.76, 4.25, 5.92], [10.16, 1.22, 2.9], [2.89, 2.38, 10.39], [0.11, 6.54, 5.35], [7.34, 11.06, 4.08], [2.99, 3.95, 3.71], [5.34, 7.23, 8.67], [2.73, 5.82, 6.51], [8.74, 9.58, 6.11], [9.81, 4.46, 10.31], [4.48, 4.78, 10.14], [9.02, 10.74, 1.57], [1.74, 0.47, 8.24], [2.9, 8.11, 1.46], [4.5, 9.46, 10.51], [5.61, 6.49, 5.72], [2.4, 8.87, 7.01], [5.38, 1.15, 11.05], [4.14, 7.11, 3.29]]}}, "density": {"method": "The volume that VASP's r²SCAN+rVV10 gave after the learned potential's quench.", "known_error": "It was 4% from the measured density (root mean square) in 45 oxide glasses and dense films.", "g_per_cm3": 2.45}, "thermal_conductivity": {"method": "Calculated by the harmonic theory of Allen and Feldman, in r²SCAN+rVV10 without spin, by our plane-wave PAW DFT code. That relaxed the cell's atoms again at its volume, to 0.003 eV/Å, and found its force constants by perturbation theory, at 500 eV and Γ. They were interpolated to 4×4×4 wavevectors, with the long-ranged forces of the Born charges. A mode's diffusivity sums its couplings to the others by the heat flux, and we gave that sum's delta function a Gaussian's standard deviation of 1.6 meV, which is four spacings of the lower half of the modes. The modes have Bose–Einstein statistics, and the structure is frozen at every temperature. Anharmonicity, the long free paths of sound waves, any electrons' heat and a film's interfaces are left out.", "known_error": "It usually reads low, and it failed its check on films. For about 55 bulk oxide glasses at room temperature, it gave a median 0.8 of the measured value, and 0.65 to 1.1 for eight in ten. About a quarter of those were measured as diffusivities, which we multiplied by our own heat capacities. For 19 oxide and nitride films the median was 0.8 too, but that range was 0.5 to 1.6, and it predicted the changes between one laboratory's films no better than assuming none. In–Zn and In–Ga–Zn oxides read 0.45 to 0.75, and no oxide of Hf or Zr could be checked. Other temperatures are nearly unchecked, and the cold values can be much lower still, as Si₃N₄'s was at 100 K.", "at_300_k_w_per_m_k": 0.966, "along_x_y_and_z_at_300_k_w_per_m_k": [0.985, 1.08, 0.838], "by_temperature_w_per_m_k": {"100 K": 0.431, "150 K": 0.631, "200 K": 0.775, "250 K": 0.884, "300 K": 0.966, "400 K": 1.08, "500 K": 1.16, "600 K": 1.2}}, "dielectric_response": {"method": "Perturbation theory in r²SCAN+rVV10 by our DFT code, on a shifted 2×2×2 mesh, with the ions' part from the harmonic modes at Γ. One soft mode can dominate that part in a cell.", "known_error": "These weren't themselves checked against measurements. In 356 oxide cells both constants were a median 2% above those of a method in VASP, whose static constant erred by about 25% against measured oxides. That one was 1.6 to 1.8 times too high for five of nine films with much La or Zr, and only 0.4 to 0.6 of the four highest measured constants, those of Nb₂O₅, SrTa₂O₆, LaLuO₃ and a bismuth borate.", "electronic_dielectric_constant": 2.59, "static_dielectric_constant": 4.83, "mean_born_charges_e": {"N": -2.02, "O": -1.71, "Si": 3.17}}, "run_times": ["r²SCAN+rVV10 relaxation, perturbation theory with a field and Allen–Feldman sums in our DFT code (100 atoms): 385 s on 16 vCPUs (Intel Xeon)."]}